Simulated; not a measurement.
{"material": "amorphous SiO₂/largely crystalline HfO₂ with an oxide layer of 50% La and 50% Sm", "family": "dipole layers between amorphous silica and largely crystalline hafnia", "design": {"dopant": "La", "codopant": "Sm", "share": 50}, "added_cations_1e14_per_cm2": {"La": 3.63, "Sm": 3.63}, "method": "Learned potentials made this structure. NEP89 quenched the two films, and PET-MAD relaxed them, and then, with every mass set to 25 u, melted the middle of the stack at 5000 K, held it at 3200 K for 4.5 ps, cooled it to 1400 K in 9 ps and then to 100 K, and relaxed it. r²SCAN in our DFT code at 500 eV (PAW, Γ point, dipole correction) then relaxed it for up to 12 steps, towards 0.12 eV/Å. Atoms tagged 0 stayed where the potentials put them, and those tagged 2 moved as one body. The undoped stacks' and crystalline oxides' values were calculated beforehand in our DFT code, with the same PAW files. A threshold shift is the vacuum step of a blank, which is the same stack with a layer of HfO₂, less this stack's. The learned potential is poor for open 4f shells, so it melted Y in place of Sm, and only the DFT relaxation tells the two apart. There Sm is trivalent, with its 4f electrons held in the core, so their levels are left out of the gap.", "check_against_measurements": "This method missed its check: for six elements, differences between mean shifts were 0.32 V off, where 0.25 was allowed and predicting no change gives 0.44. That supports a large change's direction, and not its size. The other quantities are unchecked. No measured shift was compared for Sm.", "limits": "There is no silicon channel, gate metal or fixed charge, and the layer was put at the interface by hand. The potentials have no explicit long-range electrostatics. PET-MAD's energies favour large dipoles more than r²SCAN's do, so it probably exaggerates differences between layers. The slab's free faces can set its gap. The melt's height is fixed by an assumed volume for each oxide, which the added thickness mostly repeats.", "note": "This is one small glass. Its step scatters from glass to glass by 0.6 to 1.2 V, depending on the layer, so only the mean of many is a prediction. A state's shares are as our DFT code divides it among the atoms, and another division would give other shares.", "caution": "Some of these results are doubtful; see the notes after them.", "zero_of_the_shifts": "The blank only adds HfO₂ to HfO₂, which should shift nothing, yet its vacuum step lies 0.26 ± 0.05 V from that of the stack with no layer, for an unknown cause. So the zero of these shifts is unsure by about that much, and those from the blank were mostly more negative than the measured ones.", "threshold_shift_of_all_cells_V": {"mean": -0.546, "standard_error": 0.072, "cells": 128, "mean_from_the_stack_with_no_layer": -0.282}, "r2SCAN": {"vacuum_step_hafnia_less_silica_eV": 0.318, "slab_gap_eV": 3.625, "highest_filled_state_shares": {"O": 0.95, "Si": 0.0, "Hf": 0.05, "La": 0.0, "Sm": 0.0}, "lowest_empty_state_shares": {"O": 0.65, "Si": 0.33, "Hf": 0.0, "La": 0.01, "Sm": 0.01}, "threshold_shift_V": -1.925, "largest_force_left_eV_per_angstrom": 0.337, "dopants": {"La": {"effective_coordination_number": 5.42, "oxygen_bond_angstrom": 2.429, "share_of_its_oxygens_on_Si": 0.12, "share_of_its_oxygens_on_Hf": 0.65}, "Sm": {"effective_coordination_number": 5.32, "oxygen_bond_angstrom": 2.306, "share_of_its_oxygens_on_Si": 0.25, "share_of_its_oxygens_on_Hf": 0.5}}, "Si_O_Si_bridges": 44, "oxygens_on_one_Si": 7, "O_O_bonds": 0}, "structure_from_the_learned_potentials": {"cell_angstrom": [10.5, 10.5, 29.0], "elements": "O O O Si O Si O Si O O O Si Si O Si O Si O O Si O O O Si Si O O O Si Si O Si O Si O Si O Si O Si O O Si O Si O O O O Si O O O O O O O O O O Si O Si O Si O O O O O Si O Hf Hf O Hf O O O O O O Hf O Hf Hf O Hf O Hf O O O O O Hf Hf Hf O O Hf O Hf O O O O Hf Hf O O O Hf O O O Hf O O Hf O O O Hf O O O O O O Hf O Hf O O O Hf O O Hf O O Hf O La O Sm O O Sm O Sm O Sm O La O O O O O O La La", "tags": "11101001101000111110100100000011100101010110010010110101001111001000111022211212212212111122111211121212112121212212112221222121211121221212122111111111111111111111", "positions_angstrom": [[2.72, 5.972, 9.829], [3.571, 1.735, 11.308], [4.724, 0.184, 9.635], [3.048, 6.274, 8.268], [5.43, 5.848, 9.864], [3.704, 4.766, 5.803], [3.866, 1.414, 7.313], [3.436, 0.234, 10.644], [6.534, 5.823, 14.297], [5.513, 8.206, 5.188], [1.196, 1.649, 13.642], [8.765, 9.824, 6.121], [5.03, 0.634, 8.13], [2.208, 0.648, 5.364], [9.729, 4.646, 13.889], [8.022, 9.662, 11.103], [5.633, 7.288, 8.831], [7.214, 7.252, 12.008], [8.474, 1.45, 9.678], [8.962, 6.721, 6.312], [5.352, 3.29, 9.998], [8.94, 5.704, 7.592], [10.147, 10.12, 5.276], [3.856, 5.889, 10.985], [7.987, 1.631, 8.107], [7.657, 6.452, 5.341], [0.04, 3.918, 8.749], [5.44, 9.821, 7.239], [5.764, 9.775, 5.632], [8.961, 4.293, 8.388], [3.192, 9.734, 11.805], [6.775, 8.693, 11.421], [0.666, 1.613, 8.57], [3.611, 1.467, 5.713], [2.461, 5.691, 5.2], [6.403, 4.485, 10.325], [8.666, 0.412, 7.311], [9.096, 0.235, 10.592], [1.766, 6.825, 7.447], [0.897, 0.035, 8.795], [6.324, 6.992, 7.386], [7.819, 4.469, 9.565], [3.796, 3.119, 10.549], [6.371, 1.542, 8.18], [6.106, 6.777, 5.78], [8.68, 0.419, 14.979], [8.414, 3.063, 7.458], [5.112, 5.533, 5.377], [2.245, 10.471, 9.611], [1.471, 6.856, 5.838], [6.235, 8.322, 9.882], [10.175, 9.939, 9.67], [4.819, 0.511, 5.036], [3.719, 4.392, 11.563], [8.879, 8.308, 6.717], [6.642, 4.7, 11.896], [3.632, 4.993, 7.423], [3.628, 3.132, 5.39], [0.669, 5.296, 14.176], [0.75, 2.744, 11.086], [7.276, 5.886, 12.851], [4.127, 6.955, 12.067], [1.202, 9.896, 5.783], [1.726, 8.403, 5.303], [0.186, 2.082, 12.482], [1.096, 9.805, 7.387], [4.09, 7.516, 8.466], [7.354, 10.024, 5.304], [9.782, 0.824, 11.943], [2.63, 3.232, 9.407], [1.031, 2.881, 9.498], [10.402, 6.494, 5.57], [4.172, 9.31, 23.53], [9.428, 9.305, 23.542], [5.318, 0.557, 23.964], [3.286, 9.36, 19.866], [4.318, 0.658, 19.922], [0.392, 2.305, 22.145], [0.959, 7.437, 16.47], [5.644, 5.808, 22.145], [5.314, 4.059, 23.959], [7.135, 4.066, 20.333], [4.168, 5.806, 23.529], [8.174, 2.305, 21.959], [4.788, 6.102, 15.355], [1.51, 0.557, 22.427], [7.625, 2.298, 18.011], [0.543, 7.589, 18.598], [1.978, 9.277, 18.308], [8.286, 5.748, 19.82], [0.395, 9.306, 22.147], [8.17, 5.808, 21.958], [1.8, 0.509, 20.304], [9.958, 9.301, 18.174], [4.312, 7.416, 19.945], [1.504, 7.555, 22.423], [5.87, 7.645, 18.6], [3.231, 2.332, 19.882], [9.497, 7.53, 19.956], [2.878, 0.561, 23.902], [0.645, 0.523, 18.573], [0.072, 7.551, 23.957], [0.569, 4.161, 18.57], [5.314, 7.557, 23.96], [7.134, 0.596, 20.282], [6.978, 7.515, 20.329], [8.132, 0.557, 23.92], [3.24, 5.69, 19.846], [4.169, 2.306, 23.532], [4.555, 9.216, 18.198], [2.917, 5.803, 21.94], [9.699, 3.194, 13.169], [1.506, 4.055, 22.424], [2.923, 9.317, 21.942], [5.586, 0.554, 15.864], [5.65, 9.31, 22.15], [8.46, 2.37, 19.838], [9.615, 0.545, 19.976], [2.875, 4.058, 23.898], [9.426, 2.302, 23.541], [0.389, 5.804, 22.142], [2.007, 5.767, 18.214], [8.129, 7.557, 23.915], [6.76, 4.057, 22.441], [0.071, 4.053, 23.959], [3.033, 6.955, 14.845], [2.922, 2.304, 21.941], [1.778, 4.02, 20.25], [2.875, 7.559, 23.892], [9.867, 5.828, 18.077], [8.464, 9.367, 19.807], [4.261, 4.022, 19.554], [9.424, 5.803, 23.541], [7.181, 9.176, 18.238], [8.128, 4.056, 23.915], [8.178, 9.314, 21.959], [1.756, 5.531, 15.826], [0.076, 0.554, 23.962], [1.762, 7.543, 20.26], [6.764, 0.558, 22.444], [7.216, 6.17, 18.062], [5.648, 2.307, 22.151], [6.759, 7.558, 22.442], [3.498, 4.522, 15.547], [2.477, 1.792, 15.574], [0.887, 3.828, 16.537], [8.498, 6.358, 16.329], [5.212, 8.174, 15.177], [2.372, 1.945, 18.132], [3.856, 8.671, 13.414], [8.867, 5.68, 13.001], [3.234, 8.554, 16.549], [4.645, 6.602, 17.249], [6.848, 9.687, 14.799], [10.162, 2.351, 18.429], [9.112, 2.263, 16.186], [2.59, 9.892, 15.026], [9.595, 4.179, 19.99], [8.507, 8.179, 15.304], [5.934, 9.382, 12.617], [8.906, 4.482, 15.29], [0.56, 0.782, 16.469], [5.886, 0.76, 18.09], [10.445, 9.474, 15.153]]}, "structure_after_r2SCAN": {"cell_angstrom": [10.5, 10.5, 29.0], "elements": "O O O Si O Si O Si O O O Si Si O Si O Si O O Si O O O Si Si O O O Si Si O Si O Si O Si O Si O Si O O Si O Si O O O O Si O O O O O O O O O O Si O Si O Si O O O O O Si O Hf Hf O Hf O O O O O O Hf O Hf Hf O Hf O Hf O O O O O Hf Hf Hf O O Hf O Hf O O O O Hf Hf O O O Hf O O O Hf O O Hf O O O Hf O O O O O O Hf O Hf O O O Hf O O Hf O O Hf O La O Sm O O Sm O Sm O Sm O La O O O O O O La La", "tags": "11101001101000111110100100000011100101010110010010110101001111001000111022211212212212111122111211121212112121212212112221222121211121221212122111111111111111111111", "positions_angstrom": [[2.697, 5.916, 9.803], [3.63, 1.668, 11.32], [4.767, 0.147, 9.626], [3.048, 6.274, 8.268], [5.416, 5.784, 9.798], [3.704, 4.766, 5.803], [3.866, 1.414, 7.313], [3.449, 0.202, 10.591], [6.748, 5.67, 14.224], [5.513, 8.206, 5.188], [1.218, 1.515, 13.584], [8.765, 9.824, 6.121], [5.03, 0.634, 8.13], [2.208, 0.648, 5.364], [9.939, 4.705, 13.745], [8.123, 9.562, 10.995], [5.624, 7.234, 8.823], [7.254, 7.239, 11.988], [8.482, 1.432, 9.669], [8.962, 6.721, 6.312], [5.348, 3.248, 9.977], [8.94, 5.704, 7.592], [10.147, 10.12, 5.276], [3.836, 5.793, 10.943], [7.987, 1.631, 8.107], [7.657, 6.452, 5.341], [0.04, 3.918, 8.749], [5.44, 9.821, 7.239], [5.764, 9.775, 5.632], [8.961, 4.293, 8.388], [3.058, 9.585, 11.586], [6.843, 8.647, 11.322], [0.61, 1.648, 8.446], [3.611, 1.467, 5.713], [2.461, 5.691, 5.2], [6.397, 4.446, 10.29], [8.666, 0.412, 7.311], [9.13, 0.225, 10.575], [1.766, 6.825, 7.447], [0.921, 0.102, 8.753], [6.324, 6.992, 7.386], [7.81, 4.453, 9.534], [3.799, 3.047, 10.531], [6.371, 1.542, 8.18], [6.106, 6.777, 5.78], [8.808, 0.574, 15.038], [8.414, 3.063, 7.458], [5.112, 5.533, 5.377], [2.314, 10.692, 9.473], [1.471, 6.856, 5.838], [6.29, 8.268, 9.812], [10.275, 9.985, 9.694], [4.819, 0.511, 5.036], [3.691, 4.312, 11.543], [8.879, 8.308, 6.717], [6.677, 4.683, 11.839], [3.632, 4.993, 7.423], [3.628, 3.132, 5.39], [0.936, 5.269, 13.918], [0.758, 2.616, 11.028], [7.41, 5.837, 12.772], [4.201, 6.859, 11.98], [1.202, 9.896, 5.783], [1.726, 8.403, 5.303], [0.21, 2.022, 12.468], [1.096, 9.805, 7.387], [4.09, 7.516, 8.466], [7.354, 10.024, 5.304], [9.714, 0.809, 11.966], [2.638, 3.16, 9.385], [1.029, 2.849, 9.454], [10.402, 6.494, 5.57], [4.646, 9.176, 23.426], [9.902, 9.171, 23.438], [5.792, 0.422, 23.86], [3.689, 9.235, 19.78], [4.739, 0.594, 19.773], [0.866, 2.17, 22.042], [0.857, 7.212, 16.295], [6.118, 5.674, 22.041], [5.788, 3.925, 23.856], [7.59, 3.931, 20.228], [4.642, 5.672, 23.426], [8.648, 2.171, 21.856], [5.041, 6.007, 15.292], [1.984, 0.422, 22.324], [8.006, 2.208, 17.921], [0.958, 7.454, 18.492], [2.406, 9.156, 18.168], [8.761, 5.596, 19.734], [0.869, 9.172, 22.043], [8.644, 5.674, 21.855], [2.245, 0.381, 20.178], [10.37, 9.181, 18.09], [4.765, 7.245, 19.904], [1.978, 7.421, 22.32], [6.319, 7.475, 18.582], [3.651, 2.248, 19.769], [9.978, 7.418, 19.876], [3.352, 0.427, 23.799], [1.023, 0.406, 18.484], [0.546, 7.417, 23.854], [0.984, 4.044, 18.5], [5.788, 7.423, 23.857], [7.57, 0.439, 20.153], [7.474, 7.42, 20.253], [8.606, 0.423, 23.817], [3.644, 5.593, 19.712], [4.643, 2.172, 23.428], [5.06, 9.096, 18.278], [3.391, 5.669, 21.837], [9.808, 3.196, 13.144], [1.98, 3.92, 22.321], [3.397, 9.183, 21.839], [5.308, 0.202, 15.916], [6.124, 9.175, 22.047], [8.893, 2.254, 19.749], [10.053, 0.416, 19.899], [3.349, 3.924, 23.795], [9.9, 2.168, 23.438], [0.863, 5.67, 22.038], [2.376, 5.708, 18.052], [8.603, 7.423, 23.812], [7.234, 3.923, 22.338], [0.545, 3.919, 23.856], [3.269, 6.964, 14.911], [3.396, 2.17, 21.838], [2.222, 3.924, 20.144], [3.349, 7.424, 23.789], [10.254, 5.661, 18.105], [8.908, 9.221, 19.702], [4.663, 3.923, 19.382], [9.898, 5.669, 23.437], [7.649, 8.976, 18.077], [8.602, 3.922, 23.812], [8.652, 9.18, 21.856], [1.95, 5.521, 15.655], [0.55, 0.42, 23.859], [2.227, 7.434, 20.136], [7.238, 0.424, 22.341], [7.653, 6.033, 18.029], [6.122, 2.173, 22.048], [7.233, 7.424, 22.338], [3.728, 4.455, 15.377], [2.779, 1.83, 15.538], [1.201, 3.757, 16.4], [8.947, 6.604, 16.275], [5.563, 8.036, 14.907], [2.728, 1.903, 18.017], [3.914, 8.629, 13.285], [9.013, 5.624, 12.782], [3.889, 8.826, 16.396], [5.096, 6.55, 17.156], [7.053, 9.724, 14.532], [10.553, 2.25, 18.348], [9.488, 2.396, 16.126], [2.677, 9.876, 14.805], [10.064, 4.014, 19.966], [8.75, 8.294, 14.884], [5.952, 9.454, 12.385], [9.243, 4.664, 15.21], [0.871, 0.755, 16.402], [6.353, 0.598, 18.049], [10.711, 9.644, 14.938]]}, "notes_on_the_results": {"known_limit": "Where our DFT code holds a lanthanide's 4f shell in the core, it uses pslibrary's PAW files with an added f projector. That projector was set by agreement with VASP, so a repeat in VASP isn't wholly independent. "}, "run_times": ["melt and quench of 2 cells with the learned potential PET-MAD, 64 runs (164 atoms): 2,513 to 6,662 s each on 4 vCPUs (AMD EPYC, Intel Xeon).", "r²SCAN relaxation in our DFT code, 128 runs (164 atoms): 166 to 1,082 s each on 16 vCPUs (AMD EPYC, Intel Xeon).", "HSE06 single point in our DFT code, 4 runs (164 atoms): 564 to 1,004 s each on 16 vCPUs (AMD EPYC, Intel Xeon)."]}